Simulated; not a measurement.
{"formula": "Li2SnTeO6", "space_group": "Pnn2", "property": "Seebeck coefficient against doping and temperature", "of": {"carriers": "electrons"}, "method": {"name": "Boltzmann equation at a constant relaxation time, on HSE06's bands with spin–orbit coupling, as our own script fitted them to its levels and r²SCAN's", "program": "The DFT code and BoltzTraP2 26.3.1", "known_error": "In our only tests with gaps over 1 eV in r²SCAN, on three oxides and TiCoSb, whose gaps reach 2.2 eV, it fell short of all 14 measured coefficients, typically by a third. Our checks add no k-points between the lines that a note describes, so a value can occasionally be off by several times what they show, above all where many bands cross near an edge, as in a supercell."}, "notes": ["Each mass is that of one parabolic band with as many electrons and the same conductivity or Seebeck coefficient.", "The values without an axis are for grains of all orientations side by side.", "While one sign of carrier conducts, the coefficient depends on how the relaxation time changes with energy, and not on its length. The second set of values has scattering in proportion to the density of states, which in doped crystals missed measurements by more, nearly always falling short, and sometimes had the wrong sign.", "The highest power factor is sought among the dopings of 10¹⁷ to 10²¹ per cm³ that give the coefficient the carriers' own sign, and leave the Fermi level within 0.5 eV of the gap.", "Doping only moves the Fermi level in the static crystal's bands, which is crude at 10²¹ per cm³. Phonon drag and polarons are left out, and whether the crystal can be so doped or so heated isn't calculated.", "The remaining notes are on the crystal's structure and ground state.", "The gap in r²SCAN is typically 20 to 30% too narrow, by our tests."], "caution": "The crystal's structure or ground state is in some doubt; see the notes after the results.", "values": {"net_doping_per_cm3": [1e+18, 1e+19, 1e+20, 1e+21], "seebeck_coefficient_microvolt_per_K": {"300 K": [-390, -200, -62, null], "600 K": [-480, -285, -115, null], "900 K": [-534, -338, -156, null]}, "seebeck_coefficient_with_scattering_by_density_of_states_microvolt_per_K": {"300 K": [-344, -159, -38, null], "600 K": [-431, -238, -77, null], "900 K": [-482, -286, -110, null]}, "seebeck_coefficient_by_axis_microvolt_per_K": {"a": {"300 K": [-389, -200, -62, null], "600 K": [-480, -284, -114, null], "900 K": [-533, -336, -155, null]}, "b": {"300 K": [null, null, -62, null], "600 K": [-480, -285, -115, null], "900 K": [-534, -338, -156, null]}, "c": {"300 K": [-389, -200, null, null], "600 K": [-481, -286, -116, null], "900 K": [-535, -339, -158, null]}}, "conductivity_over_relaxation_time_1e18_per_ohm_m_s": {"300 K": [0.063, 0.62, 5.8, null], "600 K": [0.06, 0.6, 5.7, null], "900 K": [0.058, 0.57, 5.5, null]}, "conductivity_over_relaxation_time_by_axis_1e18_per_ohm_m_s": {"a": {"300 K": [0.049, 0.48, 4.5, null], "600 K": [0.047, 0.46, 4.4, null], "900 K": [0.045, 0.44, 4.2, null]}, "b": {"300 K": [null, null, 6.3, null], "600 K": [0.065, 0.64, 6.1, null], "900 K": [0.062, 0.62, 5.9, null]}, "c": {"300 K": [0.072, 0.71, 6.7, null], "600 K": [0.069, 0.69, 6.5, null], "900 K": [0.066, 0.66, 6.4, null]}}, "fermi_level_above_the_conduction_band_bottom_eV": {"300 K": [-0.05, 0.02, 0.17, null], "600 K": [-0.16, -0.03, 0.15, null], "900 K": [-0.29, -0.1, 0.13, null]}, "conductivity_mass_in_electron_masses": {"300 K": [0.45, 0.45, 0.48, null], "600 K": [0.47, 0.47, 0.5, null], "900 K": [0.49, 0.49, 0.51, null]}, "seebeck_mass_in_electron_masses": {"300 K": [0.45, 0.45, 0.46, null], "600 K": [0.45, 0.45, 0.46, null], "900 K": [0.46, 0.46, 0.47, null]}, "highest_power_factor_over_relaxation_time_1e10_W_per_m_K2_s": {"300 K": 2.8, "600 K": 7.6, "900 K": 14}, "doping_at_that_power_factor_per_cm3": {"300 K": 3e+19, "600 K": 7e+19, "900 K": 1e+20}, "seebeck_coefficient_at_that_power_factor_microvolt_per_K": {"300 K": -132, "600 K": -137, "900 K": -138}, "gap_of_these_bands_eV": 4.21}, "structure": {"cell": {"a": 4.915, "b": 5.208, "c": 8.541}, "sites": [["Li", "2a", 0, 0, 0], ["Li", "2b", 0, 0.5, 0.3814], ["Sn", "2a", 0, 0, 0.5929], ["Te", "2b", 0, 0.5, 0.7837], ["O", "4c", 0.208, 0.1886, 0.7765], ["O", "4c", 0.2069, 0.6615, 0.6152], ["O", "4c", 0.266, 0.1601, 0.4362]], "relaxed_in": "r²SCAN", "starting_structure": "a measured one from the Crystallography Open Database"}, "ground_state": {"method": "r²SCAN", "program": "dft", "energy_above_hull_meV_per_atom": 0, "magnetic_order": "none"}, "notes_on_the_results": {"notes": ["The bands are r²SCAN's, corrected by a fit to HSE06's own levels at 38 k-points. Near the edges the fit misses a point that is left out of it by about 4 meV, on average.", "The bands have a gap of 4.21 eV, against a gap of 3.09 eV in r²SCAN with spin–orbit coupling.", "Within 0.3 eV of their bottom, the conduction bands have minima at Γ (one valley).", "The sums count the calculated bands' states within 1.2 eV of the band edges, with BoltzTraP2's limit on the Fermi function's argument (fd._FD_XMAX) set to 60. For the second set, our script finds the mean squared velocity at each energy in bins of 0.005 meV, on up to eight randomly shifted k-meshes.", "BoltzTraP2 interpolated the bands from 372 k-points that symmetry leaves distinct, and misses further points near the edges by about 1 meV. The crystal's lattice planes lie up to 8.5 Å apart, so each k-point near a band edge was put on a line of 12 across the zone, at right angles to those planes. As a check, the sums were repeated with lines of half as many, and with a Fourier series that is smoother from one line to the next, each time with other random shifts. That changes the given tables of Seebeck coefficients and conductivities by 5% or less, with a coefficient's size taken as at least 86 μV/K and at most 500. Any that it changes by over 5%, or doesn't give, is null, as is an axis's coefficient wherever its conductivity is. So is any mass or power factor that rests on one, or itself changes by over 10%, or whose best doping isn't settled.", "A Seebeck coefficient is also null where the Fermi level would lie over 0.5 eV beyond the gap, which wasn't calculated.", "The remaining notes are on the crystal's structure and ground state.", "The crystal's relaxation moved far from the starting structure."]}, "run_times": {"this_property": ["r²SCAN+SOC single point with band energies, 5 runs (20 atoms, 48 k-points): from 15 s (bands at 8 k-points) to 30 s (bands at 42 k-points) on 16 vCPUs (AMD EPYC), summing to 1.8 min.", "Gaussian-process model of a hybrid's correction to the bands, 3 runs: 1 to 3 s each on 4 vCPUs (Intel Xeon), summing to 6 s.", "HSE06+SOC single point with band energies, 2 runs (20 atoms, 18 k-points, light settings): 2.4 min (bands at 12 k-points) and 3.5 min (bands at 18 k-points) on 16 vCPUs (AMD EPYC).", "r²SCAN+SOC single point with band energies, 3 runs (20 atoms, 48 k-points): from 96 s (bands at 87 k-points) to 5.6 min (bands at 88 k-points) on 16 vCPUs (Intel Xeon), summing to 12 min.", "BoltzTraP2, band interpolation and Boltzmann transport, 3 runs (20 atoms, 26 bands): from 33 s (372 irreducible k-points) to 43 s (242 irreducible k-points) on 4 vCPUs (AMD EPYC), summing to 1.9 min.", "BoltzTraP2, band interpolation and search for valleys (20 atoms, 26 bands, 115 irreducible k-points): 3 s on 4 vCPUs (AMD EPYC).", "Together these used 5.5 vCPU-hours."]}}